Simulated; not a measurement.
{"formula": "La2Ni3GaSn4", "space_group": "P-4m2", "property": "optical response and colour of a metal", "method": {"name": "r²SCAN", "program": "dft", "known_error": "In our tests on 21 metals, its reflectance near 633 nm missed the measured one by 4 percentage points in the median, but by 19 to 28 in copper, TiN and AuAl₂, and in an earlier test by 38 in VN."}, "notes": ["The spectrum is that of independent particles, without local fields or spin–orbit coupling. The free electrons' damping isn't calculated, but taken as 0.1 eV. The transitions between bands are smeared by 0.1 eV, and their lifetimes, which would smooth peaks and dips, are left out.", "A reflectance is a flat surface's at normal incidence, and the colour is that of its mirror reflection in daylight. They and ε are means over polarisations. The film is free-standing and has that mean ε, and the sunlight is AM1.5G. The sphere is far smaller than the wavelength, and a value for a range is a mean over photon energy.", "r²SCAN misplaces the f levels of La, so the transitions from or to them are unreliable.", "The lowest plasmon is taken as the first energy at which ε₁ rises through zero with an ε₂ under 2, or under 5 if that zero is sharp. The strongest peak of energy loss can lie far higher. Over 8 eV ε₁ often grazes zero, so the plasmon can be many eV wide, and another zero could have counted. Its energy hasn't been tested against measurement."], "structure": {"cell": {"a": 4.471, "c": 10.508}, "sites": [["La", "2g", 0, 0.5, 0.2503], ["Ni", "1a", 0, 0, 0], ["Ni", "2g", 0, 0.5, 0.6208], ["Ga", "1b", 0.5, 0.5, 0], ["Sn", "1c", 0.5, 0.5, 0.5], ["Sn", "1d", 0, 0, 0.5], ["Sn", "2g", 0, 0.5, 0.8595]], "relaxed_in": "r²SCAN", "starting_structure": "a calculated one from the Alexandria database"}, "values": {"unscreened_plasma_energy_of_free_electrons_eV": 4.11, "least_unscreened_plasma_energy_over_polarisations_eV": 2.63, "polarisation_of_plasmon_and_onset": "across c", "lowest_plasmon_eV": 13.85, "interband_onset_eV": null, "reflectance_percent": {"450 nm": 46, "550 nm": 48, "633 nm": 49, "650 nm": 49}, "permittivity_at_633_nm": {"ε1": 1.6, "ε2": 16}, "interband_ε2": {"0.5 eV": 48, "0.75 eV": 31, "1 eV": 24, "1.25 eV": 21, "1.5 eV": 20, "2 eV": 16, "3 eV": 14, "5 eV": 8.9}, "colour_CIELAB": {"L*": 74, "a*": 1, "b*": 2, "C*": 2}, "sunlight_absorbed_by_an_opaque_piece_percent": 46, "daylight_through_a_10_nm_film_percent": 29, "width_of_hyperbolic_range_eV": 0.0, "absorption_of_a_small_sphere_in_water_um2_per_um3": {"400 to 700 nm": 15, "700 to 1350 nm": 6.6}, "mean_interband_ε2_from_800_to_2500_nm": 26}, "ground_state": {"method": "r²SCAN", "program": "dft", "energy_above_hull_meV_per_atom": 73, "magnetic_order": "none"}, "notes_on_the_results": {"notes": ["The free electrons' plasma energy is 4.11 eV (4.7 across c and 2.6 along c). The plasmon is given for light polarised across c, where the crystal conducts best. That polarisation's ε₁ first rises through zero at 1.93 eV, but with an ε₂ of 16 that is too damped to count as a plasmon. The lowest zero that is sharp, or has little loss, is the plasmon at 13.85 eV.", "For light polarised across c, the ε₂ of the transitions between bands is already over 1 at 0.3 eV, the lowest energy that is looked at, so no onset is given. A clear window, in which it stays under 1 just above the plasmon, is looked for only where the plasmon lies under 5 eV.", "At 633 nm, depending on the polarisation, it reflects 50% across c and 47% along c, a contrast of 3 points.", "The absorption of a small sphere of it in water has no strong, clear peak between 0.5 and 5 eV, but rises to 60 μm² per μm³ by 5 eV. The sphere's plasmon needs ε₁ near −3.5 and a small ε₂.", "From 3.90 eV to 4.54 eV, ε₁ is negative for one polarisation and positive for another, and that is the widest of several such stretches. But to count as hyperbolic it has to be larger in size than ε₂ in both, and no such range is 0.05 eV wide. Within that stretch it comes nearest at 4.32 eV, where ε is −5.0 + 13i across c and 1.4 + 11i along c."]}, "run_times": {"this_property": ["r²SCAN single point with independent-particle optics (10 atoms, 294 k-points, 147-point k-mesh for the optics, 173 bands, k·p interpolation between the k-points): 1.8 min on 4 vCPUs (AMD EPYC)."]}}